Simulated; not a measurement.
{"formula": "NdCuSb2", "space_group": "P4/nmm", "property": "phonon-limited electrical resistivity", "method": {"name": "Harmonic phonons and their coupling to the electrons by linear response in r²SCAN, without spin–orbit coupling, and then the Boltzmann equation, whose result our own script scales to the converged plasma energy", "program": "our DFT code", "known_error": "In our tests it gave 0.35 to 1.6 times the measured resistivities of 37 compounds, and typically 0.85 times, but no crystal in those tests has 4f moments."}, "notes": ["The mesh of phonons stands for a supercell 12 Å wide. The electrons' smearing of 0.4 eV, with which the phonons were calculated, can hide a weak charge-density wave. For the sums over the Fermi surface, the phonons and their coupling were interpolated onto a much denser mesh.", "The resistivity that is given without an axis is the inverse of the conductivity's mean over directions, the mean free path is a mean too, and the plasma energy a root mean square.", "The 4f moments of Nd, which would scatter the carriers too, are left out.", "In our tests on 20 superconductors, λ in r²SCAN was typically 1.5 times the value inferred from experiment.", "The remaining notes are on the crystal's structure and ground state.", "Nd is calculated as trivalent, with its 4f electrons held in the core, so their moment and levels are left out. Its PAW file is pslibrary's, regenerated with an added f projector that was set by agreement with VASP.", "The ground state's values with spin–orbit coupling are our DFT code's without it, plus the changes that VASP finds in r²SCAN, since our DFT code can't add it with our PAW files that hold 4f electrons in the core."], "caution": "Some of these results are doubtful; see the notes after them.", "values": {"resistivity_300K_microohm_cm": 23, "resistivity_by_axis_300K_microohm_cm": {"a": 16, "c": 160}, "resistivity_rise_300K_percent_per_K": 0.35, "resistivity_77K_microohm_cm": 4.6, "resistivity_of_8nm_wire_along_best_of_three_axes_300K_microohm_cm": 37, "current_weighted_mean_free_path_300K_nm": 8.9, "drude_lifetime_300K_fs": 8.5, "electronic_thermal_conductivity_by_wiedemann_franz_300K_W_per_m_K": 32, "plasma_energy_eV": 5.0, "plasma_energy_by_axis_eV": {"a": 6.0, "c": 1.8}, "root_mean_square_fermi_speed_1e6_m_per_s": 0.85, "states_of_both_spins_at_fermi_level_per_eV_per_atom": 0.32, "electron_phonon_coupling_lambda": 0.43, "transport_electron_phonon_coupling": 0.51, "phonon_energy_below_which_half_of_the_transport_coupling_lies_meV": 13, "phonon_energy_below_which_half_of_the_resistivity_at_77K_lies_meV": 12}, "structure": {"origin_choice": 2, "cell": {"a": 4.319, "c": 10.333}, "sites": [["Nd", "2c", 0.25, 0.25, 0.2528], ["Cu", "2a", 0.75, 0.25, 0], ["Sb", "2b", 0.75, 0.25, 0.5], ["Sb", "2c", 0.25, 0.25, 0.851]], "relaxed_in": "r²SCAN", "starting_structure": "a calculated one from the Materials Project"}, "ground_state": {"method": "r²SCAN", "program": "our DFT code", "energy_above_hull_meV_per_atom": 0, "magnetic_order_without_4f_moments": "none"}, "notes_on_the_results": {"notes": ["In μΩ cm, the resistivity is 1207 times the transport coupling, λ_tr, over the square of the plasma energy in eV, times 0.98 for how fully 300 K excites the phonons, and times 0.95 for the rest: the current favours the states that scatter least, and the bands change within kT of the Fermi level. The rise with temperature and the value at 77 K are by Ziman's formula, which at 77 K lay 10 to 80% above the full Boltzmann equation in our tests.", "The wire is a square one along a, the best of three directions at right angles, whose walls scatter every electron diffusely. Wires in other directions may differ: in our two tests on cubic metals, they gave up to 7% more in NiAl, and about twice as much in ReO₃.", "The mean free path isn't scaled to the converged plasma energy, and its convergence with the mesh for the Fermi surface wasn't checked. With an eighth of the points on the mesh for the Fermi surface, the resistivity comes out within 1%, and the wire's differs by under 1%. The full mesh's density of states is within 3% of the converged one. The phonons' own mesh wasn't refined. At q = (0, 0, 0.5), q = (0.5, 0, 0.5) and q = (0.5, 0.5, 0.5) in the reciprocal axes of the cell that is given, where a distortion would double the primitive cell, the phonons are merely interpolated, so an instability there could be missed."]}, "run_times": {"this_property": ["Our DFT code, r²SCAN single point, 2 runs (8 atoms): 9 s (64 k-points) and 22 s (432 k-points) on 4 vCPUs (Intel Xeon).", "Our DFT code, r²SCAN relaxation (8 atoms, 196 k-points, 2 steps): 15 s on 4 vCPUs (Intel Xeon).", "Our DFT code, r²SCAN DFPT electron–phonon coupling with its ground state, Boltzmann resistivity and Eliashberg equations (8 atoms, 216 k-points, 8-point q-mesh, 4,096-point fine k- and q-mesh): 28 min on 60 vCPUs (Intel Xeon).", "Together these used 28 vCPU-hours."]}}